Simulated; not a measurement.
{"reaction": "PH2Br → PH + HBr", "what": "Reductive elimination of H–Br from bromophosphine, in the gas", "about": "Each species is calculated as one uncharged molecule in vacuum, in its lowest form found, whatever its form in a real solid, liquid or vapour. Molecules are chosen to fill series, and some have never been made.", "series": ["Reductive elimination of H–Br from MH2Br, in the gas", "Reductive elimination of H–X from PH2X, in the gas"], "method": {"program": "The DFT code, in Gaussian basis sets, with all electrons and scalar relativity (X2C).", "structures": "Shapes, conformers and spins were searched with the learned potential OrbMol-v2. The lowest few of each spin were then relaxed in PBE0-D3(BJ), which also gave the harmonic vibrations. That used x2c-TZVPPall on C and H, and the energies' basis on other atoms.", "energies": "Single points on those structures, each with a search for lower electronic states, in x2c-TZVPPall (quadruple zeta from K on) with added diffuse functions, and with no counterpoise correction. Open shells are unrestricted, and so is a singlet where that lowers it. Each species has the spin that is lowest in ωB97M-V, which is the main method. ωB97M(2) is a double hybrid.", "CCSD(T)": "On restricted Hartree–Fock orbitals, in x2c-TZVPPall, plus MP2's change on going to x2c-QZVPPall with added diffuse functions. Hf to Hg instead have cc-pwCVTZ-PP and cc-pwCVQZ-PP, with core potentials. The valence is correlated, with any shells just under it, and the rest is frozen. It isn't extrapolated to a complete basis.", "thermal_terms": "An ideal gas at 1 bar, of rigid rotors with PBE0-D3(BJ)'s unscaled harmonic vibrations. The entropy of modes under about 100 cm⁻¹ is damped by Grimme's formula. Only one conformer counts, so entropies and free energies of floppy molecules are rough. All the methods share these terms, and the spin–orbit shift.", "charges_and_bond_orders": "Intrinsic charges and spin populations come from the DFT code's own form of intrinsic atomic orbitals, and bond orders are Wiberg–Mayer indices in similar orbitals.", "spin_orbit_coupling": "Only degenerate radicals' first-order lowering is counted, from their PBE0 orbitals, or for a free atom from the DFT code's built-in PBE atom."}, "check_against_measurements": "This reaction counts as unchecked, as the check had too few cases like it. On 16 measured enthalpies of reductive elimination (of H2, CH4, SiH4 or a halogen, mostly from groups 13 and 14), ωB97M-V is off by a mean of 11 kJ/mol (3.7%), and passes the marks that were set beforehand.", "check_of_the_search": "Of 139 random reactions that were searched again, with 2.5 times the effort and other random starts, 0 of 263 species and 2 of 32 saddles came out over 4 kJ/mol lower. The largest fall in a barrier was 41 kJ/mol (13%). The reaction enthalpies moved by a mean of 0.1 kJ/mol (0.04%). That leaves out 1 whose repeat hadn't ended.", "products_less_reactants": {"enthalpy_at_298_K_kJ_per_mol": {"ωB97M-V": 236.7, "PBE0-D3(BJ)": 230.2, "r²SCAN-D4": 223.7, "ωB97M(2)": 230.0, "CCSD(T)": 218.6}, "agreement": "The 5 values agree on its sign. They span 18 kJ/mol, or 8% of ωB97M-V's.", "its_parts_kJ_per_mol": {"ωB97M-V electronic energy": 247.9, "spin–orbit shift": 0.0, "PBE0-D3(BJ) zero-point energy": -17.4, "heating to 298 K": 6.2}, "PBE0-D3(BJ)_entropy_at_298_K_J_per_mol_K": 127, "ωB97M-V_Gibbs_energy_at_1_bar_kJ_per_mol": {"298 K": 199, "500 K": 173, "700 K": 146}, "D3(BJ)_dispersion's_part_of_PBE0's_value_kJ_per_mol": 4.8}, "barrier": {"path": "One step, in the reactant's spin, in which a hydrogen moves from the centre to the ligand, which leaves. No other mechanism was searched, and one may be faster. No saddle in the product's spin was searched, nor the crossing to it, so the real rate may be higher or lower by powers of ten.", "search": "It's the lowest found in 16 tries with the learned potential OrbMol-v2, refined in ωB97M-V. It was followed downhill to both sides in ωB97M-V too.", "check_against_measurements": "This reaction counts as unchecked, as the check had too few cases like it. A check on 9 measured activation energies (of β-hydride elimination from alkyls of B, Al and Ga, and of the decay of SiH4, Si2H6 and GeH4) missed its marks, as only 5 gave a saddle in PBE0. With ωB97M-V added for such saddles, 9 of the same cases give one, and ωB97M-V is off by a mean of 10 kJ/mol (6.3%), and most on Si2H6, whose saddle lies under its products. Its changes between like molecules are 83% off, and too few are clear for a verdict.", "notes": ["PBE0-D3(BJ) gave no saddle here that could be followed down to both sides, so for this barrier the structures and vibrations of the saddle and the reactants are ωB97M-V's.", "The saddle is a singlet, and leads to products of that spin or to their complex. Reaching the triplet product needs a change of spin, and a saddle in that spin may lie lower."], "from_the_separate_reactants_to_the_saddle_without_tunnelling": {"enthalpy_at_298_K_kJ_per_mol": {"ωB97M-V": 289.8, "PBE0-D3(BJ)": 289.9, "r²SCAN-D4": 287.2, "ωB97M(2)": 294.0, "CCSD(T)": 288.6}, "agreement": "The 5 values agree on its sign. They span 7 kJ/mol, or 2% of ωB97M-V's.", "its_parts_kJ_per_mol": {"ωB97M-V electronic energy": 299.8, "spin–orbit shift": 0.0, "ωB97M-V zero-point energy": -11.5, "heating to 298 K": 1.5}, "ωB97M-V_entropy_at_298_K_J_per_mol_K": 17, "ωB97M-V_Gibbs_energy_at_1_bar_kJ_per_mol": {"298 K": 285, "500 K": 281, "700 K": 278}, "D3(BJ)_dispersion's_part_of_PBE0's_value_kJ_per_mol": -0.3}, "saddle_in_ωB97M-V_with_PBE0's_charges_and_orders": {"imaginary_wavenumber_cm⁻¹": 690, "breaking": [{"bond": "P–H", "length_Å": 2.36, "order": 0.08}, {"bond": "P–Br", "length_Å": 2.541, "order": 0.56}], "forming": [{"bond": "Br–H", "length_Å": 1.439, "order": 0.87}], "moving_hydrogen's_intrinsic_charge_e": 0.21, "centre's_intrinsic_charge_e": -0.27, "atoms_Å": "P 0.000 0.000 0.000; H 1.508 -1.541 0.959; H 0.882 1.002 0.481; Br 0.620 -1.333 2.072"}}, "rates": {"method": "Transition-state theory for this one path, with no tunnelling or recrossing. It's capped where the step or its reverse would outrun the collisions of hard spheres 5 Å across. No saddle in the product's spin was searched, nor the crossing to it, so the real rate may be higher or lower by powers of ten. It's the forward rate alone, in the high-pressure limit, so a small molecule at a reactor's pressure can be far slower, and a surface far faster. The rates aren't checked against measurements, and an error of 10 kJ/mol changes one 8-fold at 300 °C. The methods share their entropies, whose error can be tenfold too, and isn't in the spread.", "200 °C": {"log10_of_the_rate_per_s": {"ωB97M-V": -18.1, "PBE0-D3(BJ)": -18.1, "r²SCAN-D4": -17.8, "ωB97M(2)": -18.6, "CCSD(T)": -18.0}, "spread_across_methods_in_powers_of_ten": 0.8, "in_ωB97M-V": {"set_by": "the saddle", "ΔH_kJ_per_mol": 290, "log10_of_the_prefactor_of_exp(−ΔH/RT)_per_s": 14.0}}, "300 °C": {"log10_of_the_rate_per_s": {"ωB97M-V": -12.4, "PBE0-D3(BJ)": -12.4, "r²SCAN-D4": -12.2, "ωB97M(2)": -12.8, "CCSD(T)": -12.3}, "spread_across_methods_in_powers_of_ten": 0.6, "in_ωB97M-V": {"set_by": "the saddle", "ΔH_kJ_per_mol": 290, "log10_of_the_prefactor_of_exp(−ΔH/RT)_per_s": 14.0}}, "400 °C": {"log10_of_the_rate_per_s": {"ωB97M-V": -8.4, "PBE0-D3(BJ)": -8.4, "r²SCAN-D4": -8.2, "ωB97M(2)": -8.8, "CCSD(T)": -8.3}, "spread_across_methods_in_powers_of_ten": 0.5, "in_ωB97M-V": {"set_by": "the saddle", "ΔH_kJ_per_mol": 290, "log10_of_the_prefactor_of_exp(−ΔH/RT)_per_s": 14.1}}}, "species": [{"species": "PH2Br", "name": "bromophosphine", "formula": "H2BrP", "spin": "singlet", "starts_relaxed": {"by the learned potential": 16, "by DFT, until clearly higher": 3}, "in_PBE0-D3(BJ)": {"bonds_to_the_centre": [{"ligand": "H", "count": 2, "distances_Å": {"P–H": 1.42}, "bond_order": 0.97, "relaxed_force_constant_N_per_m": 330, "ligand's_intrinsic_charge_e": 0.01}, {"ligand": "Br", "count": 1, "distances_Å": {"P–Br": 2.231}, "bond_order": 0.97, "relaxed_force_constant_N_per_m": 220, "ligand's_intrinsic_charge_e": -0.21}], "angles_degrees": {"Br–P–H": [96], "H–P–H": [92]}, "centre's_charge_e": {"intrinsic": 0.19, "Bader": 1.39}, "dipole_moment_D": 1.38, "highest_filled_level_eV": -7.57, "orbital_gap_eV": 6.04, "zero_point_energy_kJ_per_mol": 47.4, "entropy_at_298_K_J_per_mol_K": 268, "strongest_harmonic_infrared_bands_[cm⁻¹,km/mol]": [[406, 26], [815, 23], [1109, 13], [2394, 35], [2404, 36]], "atoms_Å": "P 0.000 0.000 0.000; H 1.221 -0.623 -0.372; H 0.651 1.236 0.256; Br -0.001 -0.714 2.114"}}, {"species": "PH", "name": "phosphorus monohydride", "formula": "HP", "spin": "triplet", "⟨S²⟩_in_ωB97M-V": 2.004, "spins_tried": ["singlet", "triplet"], "starts_relaxed": {"by the learned potential": 18, "by DFT, until clearly higher": 2}, "in_PBE0-D3(BJ)": {"bonds_to_the_centre": [{"ligand": "H", "count": 1, "distances_Å": {"P–H": 1.427}, "bond_order": 1.0, "relaxed_force_constant_N_per_m": 323, "ligand's_intrinsic_charge_e": 0.02}], "centre's_charge_e": {"intrinsic": -0.02, "Bader": 0.52}, "centre's_intrinsic_spin_population": 2.04, "dipole_moment_D": 0.44, "highest_filled_level_eV": -7.4, "orbital_gap_eV": 4.52, "zero_point_energy_kJ_per_mol": 14.2, "entropy_at_298_K_J_per_mol_K": 196, "strongest_harmonic_infrared_bands_[cm⁻¹,km/mol]": [[2372, 63]], "atoms_Å": "P 0.000 0.000 0.000; H -0.622 0.498 1.184"}}, {"species": "HBr", "name": "hydrogen bromide", "formula": "HBr", "smiles": "Br", "spin": "singlet"}], "run_times": ["search over shapes, conformers and spins, with the learned potential OrbMol-v2, 3 runs (2 to 4 atoms): 10 to 26 s each on 4 vCPUs (AMD EPYC).", "PBE0-D3(BJ) relaxations and vibrations, in the DFT code, 3 runs (2 to 4 atoms): 6 to 58 s each on 4 vCPUs (AMD EPYC).", "single points in four functionals, with PBE0's charges and bond orders, in the DFT code, 5 runs (2 to 4 atoms): 8 to 48 s each on 4 vCPUs (AMD EPYC).", "CCSD(T) in a triple-zeta basis, and MP2 in a quadruple-zeta one, in the DFT code, 5 runs (2 to 4 atoms): 3 to 16 s each on 4 vCPUs (AMD EPYC).", "search for the saddle point, with the learned potential OrbMol-v2 (4 atoms): 64 s on 4 vCPUs (AMD EPYC).", "PBE0-D3(BJ) saddle search and vibrations, in the DFT code (4 atoms): 295 s on 4 vCPUs (AMD EPYC).", "ωB97M-V saddle search, relaxations and vibrations, in the DFT code (4 atoms): 212 s on 4 vCPUs (AMD EPYC)."]}